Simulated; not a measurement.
{"formula": "MgS", "space_group": "F-43m", "property": "an insulator's quasiparticle gap, as photoemission measures it", "method": {"name": "G₀W₀, starting from the crystal as relaxed in r²SCAN", "program": "dft", "settings": {"start": "PBE"}, "as_run": ["G₀W₀ from PBE, by the DFT code, on the structure that r²SCAN relaxed in the DFT code, with the screening's full dependence on frequency and without spin–orbit coupling or phonons."], "by_quantity": ["band gap, least direct gap: G₀W₀ from PBE"], "in_general": "One step of many-body perturbation theory corrects a starting functional's band edges for screened exchange and correlation. Excitons, phonons and spin–orbit coupling, which usually lower absorption edges, are left out. Started from r²SCAN it averaged 0.1 eV above 24 simple solids' measured gaps, and started from HSE06 0.3, scattering by 0.2. From r²SCAN, shallow filled d levels left gaps too narrow, by 1.4 eV in CuCl and 0.5 in ZnO, probably partly because our basis is incomplete. The DFT code calculates the quasiparticle levels. Our own scripts extrapolate them in plane waves and k-points, interpolate the corrections onto the crystal's denser bands, and for heavy atoms may estimate spin–orbit coupling from its effect in r²SCAN.", "caveats": ["One step of GW depends on its start. From PBE it usually leaves gaps too narrow, most with shallow filled d levels, or where it more than doubles PBE's gap."]}, "notes": ["G₀W₀ from PBE, by the DFT code, on the structure that r²SCAN relaxed in the DFT code, with the screening's full dependence on frequency and without spin–orbit coupling or phonons."], "values": {"band_gap_by_G₀W₀_from_PBE_in_eV": 5.2, "least_direct_gap_by_G₀W₀_from_PBE_in_eV": 5.2, "excess_of_the_least_direct_gap_over_the_band_gap_by_G₀W₀_from_PBE_in_eV": 0}, "structure": {"cell": {"a": 5.663}, "sites": [["Mg", "4a", 0, 0, 0], ["S", "4c", 0.25, 0.25, 0.25]], "relaxed_in": "r²SCAN", "starting_structure": "a calculated one from the Open Quantum Materials Database"}, "notes_on_the_results": {"notes": ["Band gap by G₀W₀: 5.20 eV, direct, at Γ.", "In PBE, G₀W₀'s two edge states lie 3.46 eV apart. With bare exact exchange in place of PBE's exchange and correlation they would lie 10.6 eV apart, so screening takes back 5.4 eV. The quasiparticles' weights Z are 0.77 at the top and 0.81 at the bottom.", "Convergence: 128 k-points, with the screening and the empty bands cut off at 100 eV, give an unconverged 4.98 eV. Extrapolating the mesh, from 64 and 128 points, changes that by +0.02 eV. Extrapolating the basis, by runs with harder PAW files and cutoffs of up to 600 eV on a coarser mesh, changes it by +0.20 eV. The numerical error is about ±0.06 eV, mostly from the basis."], "on_the_method": {"caveats": ["The numerical error is about ±0.06 eV, mostly from the basis."], "uncertainty_of_the_calculation": {"band gap": "0.06 eV"}}}, "run_times": {"this_calculation": ["G₀W₀@PBE quasiparticle energies with their ground state, 6 runs (2 atoms): from 1 s (2×2×2 k-mesh, 111 bands, 100 eV screening cutoff) to 73 s (2×2×2 k-mesh, 1,523 bands, 600 eV screening cutoff) on 4 vCPUs (AMD EPYC), summing to 1.9 min.", "r²SCAN single point with band energies (2 atoms, 6×6×6 k-mesh, bands at 9 k-points): 5 s on 4 vCPUs (Intel Xeon Platinum 8259CL).", "Together these used 8.1 vCPU-minutes."]}}